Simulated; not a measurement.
{"title": "Selective deposition: a molecule's loss from a full layer of triazole [1,2,4-triazole] on amorphous Si₃N₄ with 4.3 NH₂ and 4.3 NH per nm², by heat", "notation": "A star marks what is bound to the surface. Where an atom or a bond is called the face's, it may be the layer's.", "scope": "Only a few sorts of loss were searched, and “the by-product” is whatever leaves the layer. The molecule's going back as it came isn't among them. A step that takes a proton of the face's was tried only for a molecule with one nearby. What leaves may be another tautomer than the inhibitor's.", "series": [{"series": "Selective deposition: a molecule's loss from a layer of triazole [1,2,4-triazole] on each surface, by heat", "what_changes": "the surface"}, {"series": "Selective deposition: a molecule's loss from a layer of each inhibitor on amorphous Si₃N₄ with 4.3 NH₂ and 4.3 NH per nm², by heat", "what_changes": "the inhibitor"}], "method": {"slab": "The slab was cut from a glass that learned NEP potentials quenched from the melt, and that r²SCAN+rVV10 relaxed to zero stress. Its lower part is held, and the cut bonds there are capped with H. The learned PET-MAD-S 1.6 annealed both the glass and the slab's top, and r²SCAN+rVV10 then chose among several forms. It carries a layer of C₂H₂N₃ from triazole, held by N–Si bonds, in place of some of the face's NH₂ (triazole + NH₂* → C₂H₂N₃* + NH₃), with 4 in the cell, or 3.4 per nm². Learned potentials proposed that packing, and it's full by our own criterion. For each sort of loss up to three molecules were tried, from the half that the potential finds better held (or the nearest pairs, for a disulfide), and the easiest is given. A weaker one may go sooner, and the last ones later. For this record DFT relaxed all but the 39 held atoms of the slab's 121 (Si₃₁C₈H₂₈N₅₄), in a periodic cell of 10.73 by 10.87 Å at 87° (1.16 nm²) that is 27.5 Å high.", "dft": "Plane-wave PAW DFT, with a cutoff of 510 eV (around which the plane waves fade out), the Γ point alone, Gaussian smearing of 0.01 eV and a dipole correction. Each gas is one molecule in a box, at the same cutoff. Structures were converged on r²SCAN+rVV10's own forces, to 0.03 eV/Å unless a doubt says otherwise, by our optimiser, in which a learned potential only chooses the next point. Each energy is then a single point with a search for lower electronic states, magnetic ones included. The values in HSE06-D3(BJ), optB88-vdW, rev-vdW-DF2 and ωB97M-V are such single points on r²SCAN+rVV10's structures, and not those methods' own minima or saddles.", "search_for_reactions": "The sorts of reaction were chosen by rule, from the molecule's groups and the face's sites. Each was searched with the potential PET-MAD (PET-MAD-S 1.6, learned from r²SCAN without spin), with D3(BJ) added, from many conformers at a few sites of each kind, by climbing from half-made bonds and by driving them. DFT followed the likeliest paths of the likeliest sorts, going by their tops and by how firmly their products are held. A product is its own path's, and a lower one may lie at another site. A saddle has a negative curvature in DFT, and was followed down on both sides. No barrier was searched for between the layer and a path's own start. A lower path, or another reaction altogether, may exist.", "warnings": "The optimiser's points go through the program's interface for dynamics, which can warn of a trajectory's energy whenever the search jumps to an unrelated structure. A real change of electronic state at a given structure shows against its single point, and is then listed as a doubt.", "states": "All of these are r²SCAN+rVV10's, unless a key names another method. An atom's number is its place in the cell, and a bonded neighbour is any atom within about 1.3 times the sum of the covalent radii, which at a saddle can be a mere contact. Energies count from the surface before the step, with any arriving gas far away. An imaginary wavenumber is from DFT's curvature along a direction that the optimiser's model gave, so its size is a lower limit. A slab's gap and edges are those of the whole thin slab at its k-points, surface states and underside included, so they aren't the material's own. Where a molecule has no bound empty level, its LUMO is a state of its box. The dipole is the whole cell's, and is positive where its positive end is on top. Lists of vibrations hold the other atoms still, and so can give a smaller imaginary one. Positions are those of the molecule and the atoms that hold it, with the vacuum along +z."}, "known_errors": ["This method's transition states missed our check against measurements: r²SCAN+rVV10 put 18 of 19, mostly of small molecules on silicon and metals, lower against the gas than experiments do, and was off by 0.38 eV on average (76% of their mean size, or 3.7 decades in a rate at 250 °C), and rev-vdW-DF2 by 0.30 eV (59%). A second check judged r²SCAN+rVV10's mean errors by pass marks that we fixed beforehand. Its measurements are mostly of small molecules, and its desorptions mostly of weakly bound ones, near 200 K. The 55 free-energy barriers to desorption from metals were 22% off, mostly too high, which passes, but is no better than guessing one value for all (rev-vdW-DF2 was 30% off, mostly too low, and misses). Without Au and Ag r²SCAN+rVV10's error is 32%, which would miss. The 31 on bare oxides and graphite were 18% off, which passes (rev-vdW-DF2 was 29% off, and misses). The 20 prefactors of desorption were 1.5 decades off, mostly too high, which only just passes, but is no better than guessing one value for all. The 16 free-energy barriers to a first reaction on metals were 26% off, mostly too low, which misses (rev-vdW-DF2 was 26% off, mostly too low, and misses). The 14 free-energy barriers to a layer's decomposition on metals were 51% off, mostly too high, which misses, and is no better than guessing one value for all (rev-vdW-DF2 was 50% off, and misses). The worst was four times too high, in a perfect layer that left its fragments no free site, and 3 more layers gave no value. The 10 chances that a precursor reacts at a collision were 4.2 decades off, too high in 8, which misses, and is no better than guessing one value for all (rev-vdW-DF2 was 4.0 decades off, too high in 8, and misses). About half of those references are our estimates from the dose that saturates a face, whereas the calculation is for its best site. The 12 chances that H₂ or CH₄ reacts at a collision with a metal were 1.6 decades off, too high in 12, which passes (rev-vdW-DF2 was 1.0 decades off, too high in 10, and passes). The 43 full layers' densities were 27% off, which misses. On metals the outcome was right for 42 of 43 molecules that react on heating, and 18 of 27 that leave whole, which misses. Another 5 of its slowest cases hadn't ended. No rate was checked for a precursor of Mo, Ru or Hf, on a native oxide, or for any precursor on a layer.", "Outside the rates, energies are electronic ones, extrapolated to no smearing, with no zero-point, thermal or entropy terms and no spin–orbit coupling. They hold for this slab and coverage, and the slab's size wasn't varied for this case.", "The layer is one small, perfect patch, and its neighbours' rearranging adds noise to every energy. A molecule beside a gap, a step or an earlier loss may go much sooner. One that has made further bonds to the face or to its neighbours, which this layer leaves out, may go much later.", "These are calculated steps on ideal slabs, and no forecast of whether or where a film grows, even where the methods agree. A rule that we built on such steps called 22 of 50 published cases of selective deposition rightly (44%), where always saying “no selectivity” gets 25.", "The Si₃N₄ slab isn't in its lowest form. The values here count from the slab as it was prepared, unless they say otherwise."], "doubts": ["This is one patch of 1.2 nm² of one glass, whose sites differ from each other and from other patches'. Its top has tetrahedra that share an edge, which may be unusually reactive.", "Some of these results are doubtful; see the notes after them."], "reactions": [{"sort": "leaving with a proton of the face's", "equation": "C₂H₂N₃* + H* → triazole", "reacting_bonds": {"where_the_path's_search_began": "with the proton of an NH bonded to two Si, for the second molecule that was tried", "bonds_to_form": ["H89–N104"], "bonds_to_break": ["N65–H89", "N104–Si64"]}, "outcome": "Two saddles were found on the path.", "doubts": ["Some of these results are doubtful; see the notes after them."], "values": [{"quantity": "energy of the highest saddle, from the surface before it", "eV": {"r²SCAN+rVV10": 1.73, "HSE06-D3(BJ)": 1.77, "optB88-vdW": 1.72, "rev-vdW-DF2": 1.68, "ωB97M-V": 1.8}, "agreement": "The slab's 5 methods with dispersion agree on the sign, and span 0.12 eV, or 7% of r²SCAN+rVV10's value."}, {"quantity": "reaction energy with all the products on the surface, from the surface before it", "eV": {"r²SCAN+rVV10": 1.72, "HSE06-D3(BJ)": 1.74, "optB88-vdW": 1.7, "rev-vdW-DF2": 1.67, "ωB97M-V": 1.73}, "agreement": "The slab's 5 methods with dispersion agree on the sign, and span 0.07 eV, or 4% of r²SCAN+rVV10's value."}, {"quantity": "reaction energy with the by-product in the gas, from the surface before it", "eV": {"r²SCAN+rVV10": 3.76, "HSE06-D3(BJ)": 3.88, "optB88-vdW": 3.67, "rev-vdW-DF2": 3.52, "ωB97M-V": 3.84}, "agreement": "The slab's 5 methods with dispersion agree on the sign, and span 0.36 eV, or 10% of r²SCAN+rVV10's value."}, {"quantity": "desorption energy of the by-product, which includes the surface's relaxation afterwards, with no barrier searched for", "eV": {"r²SCAN+rVV10": 2.05, "HSE06-D3(BJ)": 2.13, "optB88-vdW": 1.97, "rev-vdW-DF2": 1.86, "ωB97M-V": 2.11}, "agreement": "The slab's 5 methods with dispersion agree on the sign, and span 0.27 eV, or 13% of r²SCAN+rVV10's value."}], "notes": ["Where two minima follow each other on the path, the saddle between them wasn't located. They can differ in conformation or in bonding."], "states": [{"state": "the path's start", "is": "a minimum", "energy_eV": 0.44, "lengths_Å": {"H89–N104": 2.92, "N65–H89": 1.02, "N104–Si64": 1.78}}, {"state": "saddle 1", "is": "a saddle", "energy_eV": 1.16, "lengths_Å": {"H89–N104": 3.01, "N65–H89": 1.02, "N104–Si64": 1.91}, "angles_deg": {"N65–H89–N104": 72, "Si64–N104–H89": 52}, "imaginary_wavenumber_per_cm": 147, "bonded_neighbours_Å": {"Si64": "N65 1.68, N43 1.71, N55 1.73, N104 1.91, N105 1.92", "N65": "H89 1.02, Si64 1.68, Si47 1.70", "H89": "N65 1.02", "N104": "C103 1.34, N105 1.38, Si64 1.91"}, "bader_charges_e": {"Si64": 3.24, "N65": -2.05, "H89": 0.45, "N104": -1.01}, "gap_eV": {"r²SCAN+rVV10": 3.98, "HSE06-D3(BJ)": 4.91}, "dipole_e_Å": -0.83, "other_bonds_since_the_reactants": "Si64–N105 formed"}, {"state": "intermediate 1", "is": "a minimum", "energy_eV": 0.13, "lengths_Å": {"H89–N104": 4.06, "N65–H89": 1.02, "N104–Si64": 2.77}, "other_bonds_since_the_reactants": "Si64–N105 formed"}, {"state": "intermediate 2", "is": "a minimum", "energy_eV": 0.44, "lengths_Å": {"H89–N104": 3.44, "N65–H89": 1.02, "N104–Si64": 2.79}, "other_bonds_since_the_reactants": "Si64–N105 formed"}, {"state": "saddle 2", "is": "a saddle", "energy_eV": 1.73, "lengths_Å": {"H89–N104": 1.12, "N65–H89": 1.55, "N104–Si64": 2.66}, "angles_deg": {"N65–H89–N104": 132, "Si64–N104–H89": 65}, "imaginary_wavenumber_per_cm": 429, "bonded_neighbours_Å": {"Si64": "N65 1.64, N43 1.68, N55 1.70, N105 1.88", "N65": "Si64 1.64, Si47 1.66", "H89": "N104 1.12", "N104": "H89 1.12, C103 1.32, N105 1.36"}, "bader_charges_e": {"Si64": 3.21, "N65": -2.27, "H89": 0.57, "N104": -0.85}, "gap_eV": {"r²SCAN+rVV10": 3.37, "HSE06-D3(BJ)": 4.43}, "dipole_e_Å": -0.73, "other_bonds_since_the_reactants": "Si64–N105 formed"}, {"state": "the path's end", "is": "a minimum", "energy_eV": 1.72, "lengths_Å": {"H89–N104": 1.05, "N65–H89": 1.85, "N104–Si64": 2.71}, "bonded_neighbours_Å": {"Si64": "N65 1.62, N43 1.68, N55 1.70, N105 1.89", "N65": "Si64 1.62, Si47 1.65", "H89": "N104 1.05", "N104": "H89 1.05, C103 1.32, N105 1.36"}, "bader_charges_e": {"Si64": 3.2, "N65": -2.31, "H89": 0.57, "N104": -0.86}, "gap_eV": {"r²SCAN+rVV10": 3.09, "HSE06-D3(BJ)": 4.15}, "dipole_e_Å": -0.66, "other_bonds_since_the_reactants": "Si64–N105 formed"}, {"state": "the surface after the step", "is": "a minimum", "bonded_neighbours_Å": {"Si64": "N65 1.60, N43 1.63, N55 1.67", "N65": "Si64 1.60, Si47 1.69"}, "bader_charges_e": {"Si64": 3.08, "N65": -2.29}, "gap_eV": {"r²SCAN+rVV10": 3.67, "HSE06-D3(BJ)": 4.57}, "band_edges_from_the_vacuum_eV": {"r²SCAN+rVV10": {"highest_filled": -6.8, "lowest_empty": -3.13}, "HSE06-D3(BJ)": {"highest_filled": -7.44, "lowest_empty": -2.87}}, "dipole_e_Å": -0.96}, {"state": "the leaving gas", "is": "a molecule of C₂H₃N₃", "lengths_Å": {"H89–N104": 1.01}, "bonded_neighbours_Å": {"H89": "N104 1.01", "N104": "H89 1.01, C103 1.34, N105 1.35"}, "bader_charges_e": {"H89": 0.45, "N104": -0.85}, "homo_lumo_gap_eV": {"r²SCAN+rVV10": 6.06, "HSE06-D3(BJ)": 6.96}}], "vibrations_at_its_top": {"method": "r²SCAN+rVV10, harmonic, with imaginary wavenumbers written as negative", "moving_atoms": "C2H3N4Si", "zero_point_energy_less_the_reactants_eV": -0.07, "wavenumbers_per_cm": [3250, 3245, 2211, 1517, 1449, 1355, 1341, 1224, 1197, 1152, 1122, 1099, 1072, 973, 925, 907, 838, 690, 673, 634, 582, 461, 359, 323, 213, 197, 129, 99, 69, -409]}, "positions_Å": {"saddle 2": "N43 6.99 7.62 11.09; Si47 9.98 5.76 11.47; N55 8.94 8.88 12.36; Si64 8.00 7.47 12.43; N65 8.69 5.99 12.48; H89 8.00 5.49 13.79; C101 6.70 7.95 15.17; N102 6.56 7.18 16.25; C103 7.03 5.99 15.84; N104 7.40 6.02 14.57; N105 7.20 7.29 14.12; H106 6.46 9.00 15.15; H107 7.09 5.10 16.44", "the surface after the step": "N43 7.04 7.58 11.02; Si47 10.00 5.74 11.50; N55 8.95 8.89 12.37; Si64 8.18 7.42 12.17; N65 8.72 5.97 12.58"}, "notes_on_the_results": {"doubts": ["The path's start lies 0.44 eV above the surface before the step. No path up to it was converged, so a higher saddle may lie there."]}}], "rates": {"about": "Rates are by transition-state theory, from each named method's energies on r²SCAN+rVV10's structures, with a value for each temperature. The spread is the range of the methods' logarithms. rev-vdW-DF2 and optB88-vdW are close kin, so their agreement shows little. Gases are ideal, with their translation, rigid rotation, symmetry number and spin. Calculated vibrations are r²SCAN+rVV10's harmonic ones, of the whole molecule and of the surface's light atoms that it engages. A small imaginary one counts as real, and any under 50 cm⁻¹ is raised to that. Every site is taken to cover 0.2 nm², to match the calculated one, to ignore its neighbours and to trap each molecule that strikes it while it's empty. Desorption follows from that by detailed balance. “At once” marks a constant over kT/h, about 10¹³ s⁻¹, where this theory fails and no spread is given. A reaction's rate is how fast an unreacted site is converted for good, if that were its only reaction. A layer's group that leaves as a molecule counts as lost only once it's in the gas. Tunnelling, other conformers and a weakly bound molecule's free gliding are left out, so the spread isn't the whole error. These are single steps on an ideal face, and not rates of growth.", "celsius": [150, 250, 350, 450], "reactions": [{"equation": "C₂H₂N₃* + H* → triazole", "vibrations": "calculated", "over_its_transition_state": {"log10_prefactor_per_second_at_250_C": 12.5, "arrhenius_activation_energy_eV_at_250_C": {"r²SCAN+rVV10": 1.67, "rev-vdW-DF2": 1.62, "optB88-vdW": 1.67, "HSE06-D3(BJ)": 1.71, "ωB97M-V": 1.74}, "log10_rate_constant_per_second": {"r²SCAN+rVV10": [-7.4, -3.6, -1.0, 0.9], "rev-vdW-DF2": [-6.8, -3.1, -0.6, 1.2], "optB88-vdW": [-7.3, -3.5, -0.9, 0.9], "HSE06-D3(BJ)": [-7.8, -3.9, -1.3, 0.6], "ωB97M-V": [-8.2, -4.2, -1.5, 0.4], "spread": [1.4, 1.1, 0.9, 0.8]}}, "log10_reverse_rate_constant_per_second": {"r²SCAN+rVV10": ["at once", "at once", "at once", 13.2], "rev-vdW-DF2": ["at once", "at once", "at once", 13.2], "optB88-vdW": ["at once", "at once", "at once", 13.1], "HSE06-D3(BJ)": ["at once", "at once", "at once", 13.1], "ωB97M-V": [12.8, 12.8, 12.8, 12.8], "spread": [null, null, null, 0.4]}, "desorption_of_its_by_product": {"log10_prefactor_per_second_at_250_C": 18.0, "arrhenius_activation_energy_eV_at_250_C": {"r²SCAN+rVV10": 1.96, "rev-vdW-DF2": 1.76, "optB88-vdW": 1.88, "HSE06-D3(BJ)": 2.04, "ωB97M-V": 2.01}, "log10_rate_constant_per_second": {"r²SCAN+rVV10": [-5.3, -0.8, 2.2, 4.3], "rev-vdW-DF2": [-3.0, 1.0, 3.7, 5.7], "optB88-vdW": [-4.4, -0.1, 2.8, 4.9], "HSE06-D3(BJ)": [-6.3, -1.7, 1.5, 3.7], "ωB97M-V": [-6.0, -1.4, 1.7, 3.9], "spread": [3.3, 2.7, 2.2, 2.0]}}, "log10_rate_per_site_per_second": {"r²SCAN+rVV10": [-26.1, -17.7, -12.0, -8.0], "rev-vdW-DF2": [-23.2, -15.4, -10.1, -6.3], "optB88-vdW": [-24.9, -16.8, -11.3, -7.3], "HSE06-D3(BJ)": [-27.4, -18.8, -13.0, -8.8], "ωB97M-V": [-27.0, -18.4, -12.7, -8.5], "spread": [4.2, 3.4, 2.9, 2.5]}}]}, "notes_on_the_results": {"doubts": ["The layer is crowded, in that its weakest molecule gains 0.5 eV less than a lone one in r²SCAN+rVV10. Any one molecule's loss can relieve that, so a fast loss may only thin the layer."]}, "run_times": ["r²SCAN+rVV10 relaxation, with the learned potential PET-MAD choosing the steps, 2 runs (113 to 121 atoms): 81 to 103 s each on 16 vCPUs (Intel Xeon).", "r²SCAN+rVV10 single point, with a search for lower electronic states, 9 runs (113 to 121 atoms): 38 to 179 s each on 16 vCPUs (AMD EPYC, Intel Xeon).", "search for the step's paths with the learned potential PET-MAD and D3(BJ) (121 atoms): 4,523 s on 32 vCPUs (AMD EPYC).", "r²SCAN+rVV10 search for saddles and their ends in the DFT code, with the learned potential PET-MAD choosing the steps (121 atoms): 771 s on 16 vCPUs (AMD EPYC).", "r²SCAN+rVV10 relaxation of a molecule in the DFT code, with the learned potential PET-MAD choosing the steps (8 atoms): 30 s on 8 vCPUs (Intel Xeon).", "r²SCAN+rVV10 single point of a molecule in the DFT code, with a search for lower electronic states (8 atoms): 33 s on 8 vCPUs (Intel Xeon).", "rev-vdW-DF2 single point of a molecule in the DFT code, with a search for lower electronic states (8 atoms): 26 s on 8 vCPUs (Intel Xeon).", "optB88-vdW single point of a molecule in the DFT code, with a search for lower electronic states (8 atoms): 25 s on 8 vCPUs (Intel Xeon).", "HSE06-D3(BJ) single point of a molecule in the DFT code, with a search for lower electronic states (8 atoms): 38 s on 8 vCPUs (Intel Xeon).", "ωB97M-V single point of a molecule in the DFT code, with a search for lower electronic states (8 atoms): 87 s on 8 vCPUs (Intel Xeon).", "rev-vdW-DF2 single point, with a search for lower electronic states (121 atoms): 29 s on 16 vCPUs (AMD EPYC).", "optB88-vdW single point, with a search for lower electronic states (121 atoms): 33 s on 16 vCPUs (AMD EPYC).", "HSE06-D3(BJ) single point, with a search for lower electronic states (121 atoms): 296 s on 16 vCPUs (Intel Xeon).", "ωB97M-V single point, with a search for lower electronic states (121 atoms): 936 s on 16 vCPUs (Intel Xeon).", "rev-vdW-DF2 single points on 4 structures in the DFT code, with a search for lower electronic states (121 atoms): 145 s on 16 vCPUs (AMD EPYC).", "optB88-vdW single points on 4 structures in the DFT code, with a search for lower electronic states (121 atoms): 396 s on 16 vCPUs (Intel Xeon).", "HSE06-D3(BJ) single points on 4 structures in the DFT code, with a search for lower electronic states (121 atoms): 755 s on 16 vCPUs (AMD EPYC).", "ωB97M-V single points on 4 structures in the DFT code, with a search for lower electronic states (121 atoms): 2,479 s on 16 vCPUs (Intel Xeon).", "r²SCAN+rVV10 force constants by finite differences in the DFT code, 4 runs (113 to 121 atoms): 257 to 436 s each on 16 vCPUs (AMD EPYC, Intel Xeon).", "r²SCAN+rVV10 force constants by finite differences in the DFT code (8 atoms): 391 s on 8 vCPUs (Intel Xeon)."]}